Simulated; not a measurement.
{"formula": "Ba2Sr3Ca7", "space_group": "P2/m", "property": "magnetic ground state among collinear orders", "method": {"name": "r²SCAN", "program": "dft", "known_error": "On metals with no moment on V to Ni or in an f shell in our tests, it told rightly whether a magnet has a net moment or is an antiferromagnet in 4 of 7, gave moments to 7 of 18 that have no magnetic order, and made weak magnets' moments several times too large. Its competing phases and elements may have used any of our builds. Put on one zero, their energies agreed within 0.13 meV per atom in nine of ten, but about one magnetic run in fifty ended in another state."}, "notes": ["The moments are spins alone, and a site's is that within a sphere whose radius is about 0.4 of its atom's shortest bond.", "A label such as Sr1 counts that element's sites, in the structure's order.", "The polarisation is averaged over about 0.1 eV."], "caution": "Some of these results are doubtful; see the notes after them.", "values": {"magnetic_order": "ferromagnetic", "kind_of_order_is_decided_in_this_method": false, "net_moment_μB_per_formula_unit": 0.62, "magnetisation_T": 0.012, "site_moments_μB": {"Sr1": 0.06, "Ca2": 0.04}, "spin_polarisation_at_fermi_level_percent": 11, "list_of_orders": [{"order": "parallel spins", "energy_meV_per_magnetic_atom": 0}, {"order": "no moments", "energy_meV_per_magnetic_atom": 73}]}, "structure": {"cell": {"a": 6.63, "b": 4.121, "c": 22.56, "beta": 93.56}, "sites": [["Ba", "2m", 0.2085, 0, 0.2877], ["Sr", "1a", 0, 0, 0], ["Sr", "2n", 0.2721, 0.5, 0.6201], ["Ca", "1e", 0.5, 0.5, 0], ["Ca", "2m", 0.2418, 0, 0.4581], ["Ca", "2m", 0.3213, 0, 0.836], ["Ca", "2n", 0.1776, 0.5, 0.1369]], "relaxed_in": "r²SCAN", "starting_structure": "a calculated one from the Alexandria database"}, "ground_state": {"method": "r²SCAN", "program": "dft", "energy_above_hull_meV_per_atom": 88}, "notes_on_the_results": {"notes": ["By their coarse meshes of k-points, the list's energies can be several meV off.", "The magnetic order is undecided, since no order with opposed spins was tried. The values are for parallel spins. DFT often gives a metal weak moments that the real one lacks, so this one's may not be real.", "This is the lowest state found from two collinear starts. The list's distances and energies, per magnetic atom, are from rougher runs with fewer k-points, on the structure relaxed from parallel spins. With the two compared states relaxed and with the full k-points, the best other state lies 86 meV per magnetic atom higher. Most of the moment lies outside the spheres of the atoms that count as magnetic, so these energies aren't couplings between those atoms' spins. The atoms that count as magnetic here are 1/3 of the Sr and 2/7 of the Ca."]}}